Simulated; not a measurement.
{"formula": "Fr3GaF6", "space_group": "Fm-3m", "property": "spin–orbit splittings at the band edges", "method": {"name": "r²SCAN with spin–orbit coupling", "program": "dft", "known_error": "In our tests on 11 semiconductors with no atom heavier than tellurium, r²SCAN's split-off energies were typically 5% under the measured ones (in Carrier and Wei, arXiv:cond-mat/0403409), while its gaps are usually too narrow, and its spin splittings have had only one test against measurement (Sakano et al., arXiv:1205.3005)."}, "notes": ["The bands, and so the gap, were made self-consistent with spin–orbit coupling, with no atom moved.", "The crystal has an inversion, which with time reversal keeps every level twofold, so no band's spins are split.", "The remaining notes are on the crystal's structure and ground state.", "Nearly all the compounds of Fr from which the hull is built are copies of like elements' compounds, so a missing competing phase is likelier than usual.", "The gap of a halide in r²SCAN is typically 25 to 35% too narrow, by our tests.", "With spin–orbit coupling a gap in r²SCAN is usually too narrow, so it needn't be nearer the real one than the gap without."], "values": {"r²SCAN_gap_without_the_coupling_eV": 6.24, "r²SCAN_gap_with_the_coupling_eV": 5.98, "valence_top_at": "L", "conduction_bottom_at": "Γ", "valence_spin_splitting_meV": 0, "valence_spin_splitting_coefficient_α_eV_Å": 0, "conduction_spin_splitting_meV": 0, "conduction_spin_splitting_coefficient_α_eV_Å": 0}, "structure": {"cell": {"a": 9.564}, "sites": [["Fr", "4a", 0, 0, 0], ["Fr", "8c", 0.25, 0.25, 0.25], ["Ga", "4b", 0.5, 0.5, 0.5], ["F", "24e", 0.301, 0, 0]], "relaxed_in": "r²SCAN", "starting_structure": "a guess, made by putting other elements into another crystal's structure, with its cell estimated from like compounds, by learned potentials and a fit to DFT's volumes"}, "ground_state": {"method": "r²SCAN", "program": "dft", "energy_above_hull_meV_per_atom": 0, "magnetic_order": "none"}, "notes_on_the_results": {"notes": ["Without the coupling, neither edge is a threefold level that lies clear of the other bands, so no split-off energy is given."]}, "run_times": {"this_property": ["r²SCAN+SOC single point with band energies (10 atoms, 4×4×4 k-mesh, with a search for the band edges over many further k-points): 52 s on 16 vCPUs (Intel Xeon)."]}}